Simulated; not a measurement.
{"formula": "CrF3", "space_group": "C2/m", "property": "effective masses", "method": {"name": "r²SCAN+U+rVV10 without spin–orbit coupling or phonons, as the bare bands' conductivity masses, averaged over each edge's carriers at 300 K", "program": "The DFT code and BoltzTraP2 26.3.1"}, "notes": ["The layers lie in the ab plane.", "A carrier's mass is the harmonic mean over directions.", "The distance to the next band is the least at one k-point, among the states within 0.1 eV of the edge.", "A density-of-states mass is that of one band with both spins which would hold as many carriers.", "The moments are held in their order, which a real crystal may have lost at 300 K. Another order, even of nearly the same energy, can halve or double a heavy mass.", "These masses can depend strongly on the U, and with the same U two codes differed by a quarter in one of our tests. Real carriers in such a crystal may hop as small polarons, which are left out.", "Coordinates of k are in the reciprocal axes of the conventional cell.", "The remaining notes are on the crystal's structure and ground state.", "In our tests on five chlorides and bromides, the gap in r²SCAN with a U was up to 1.5 eV too narrow. We have tested no fluoride, whose gap may be several eV too narrow.", "r²SCAN+U+rVV10 can choose the wrong magnetic order, or give one to a crystal that really has none."], "caution": "Some of these results are doubtful; see the notes after them.", "structure": {"cell": {"a": 5.118, "b": 8.85, "c": 4.678, "beta": 111.24}, "sites": [["Cr", "4g", 0, 0.1664, 0], ["F", "4i", 0.2136, 0, 0.2314], ["F", "8j", 0.243, 0.1807, 0.7699]], "relaxed_in": "r²SCAN+U+rVV10 (U = 1 eV on Cr)", "starting_structure": "a calculated one from the Open Quantum Materials Database"}, "values": {"electron_mass_mₑ": 4.6, "electron_masses_by_direction_mₑ": {"along b": 3.4, "at 2° from a": 3.9, "at 2° from the normal to the ab plane": 10}, "electron_mass_within_layers_mₑ": 3.6, "electron_density_of_states_mass_mₑ": 4.5, "effective_density_of_conduction_states_at_300_K_per_cm3": 2.4e+20, "conduction_bottom_at": "near k = (0.7, 0, −0.26)", "distance_to_the_next_conduction_band_of_its_spin_eV": 0.08, "distance_to_the_conduction_bottom_of_the_other_spin_eV": 0.92, "hole_mass_mₑ": 13, "hole_masses_by_direction_mₑ": {"at 15° from a": 11, "along b": 11, "at 15° from the normal to the ab plane": 22}, "hole_mass_within_layers_mₑ": 11, "hole_density_of_states_mass_mₑ": 13, "effective_density_of_valence_states_at_300_K_per_cm3": 1.1e+21, "valence_top_at": "near k = (0.7, 0, −0.26)", "distance_to_the_next_valence_band_of_its_spin_eV": 0.02, "distance_to_the_valence_top_of_the_other_spin_eV": 2.34}, "ground_state": {"method": "r²SCAN+U+rVV10", "program": "dft", "energy_above_hull_meV_per_atom": 99, "magnetic_order": "ferromagnetic", "kind_of_order_is_decided_in_this_method": false}, "notes_on_the_results": {"notes": ["The remaining notes are on the crystal's structure and ground state.", "The crystal lies 99 meV per atom above another structure of this formula, a measured one (COD 2102652) in space group R-3c.", "The magnetic order is undecided, since the lowest states are too close to rank with confidence.", "The gap depends on the order: in r²SCAN+U+rVV10 and on the same k-points, another state, with opposed spins and no net moment, has a gap that is 0.10 eV wider."], "on_the_method": {"known_error": "We have no test on magnets or on bands as narrow as its electrons' and holes', whose masses depend strongly on the functional and the U, and whose real carriers often hop as small polarons."}}, "run_times": {"this_property": ["r²SCAN+U+rVV10 single point with band energies, 6 runs (8 atoms, 8×8×8 k-mesh, spin-polarised): from 8 s (bands at 2 k-points) to 25 s (bands at 297 k-points) on 16 vCPUs (Intel Xeon), summing to 99 s.", "BoltzTraP2, band interpolation and Boltzmann transport (8 atoms, 8 bands, 442 irreducible k-points): 20 s on 4 vCPUs (Intel Xeon).", "Together these used 28 vCPU-minutes."]}}